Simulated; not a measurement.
{"formula": "MgHfPdZn", "space_group": "F-43m", "property": "relaxed structure and formation energy", "method": {"name": "r²SCAN", "program": "dft", "known_error": "On alloys and other crystals with few anions or none in our tests, it missed measured formation enthalpies by 0.05 eV per atom and volumes by 1.5% on average. Its competing phases and elements may have used any of our builds. Put on one zero, their energies agreed within 0.13 meV per atom in nine of ten, but about one magnetic run in fifty ended in another state."}, "notes": ["A learned potential took the relaxation's first steps, and DFT finished it. No distortion of lower symmetry was looked for, except any that an order of spins or orbitals brings, so the crystal may be unstable against one.", "The values with spin–orbit coupling rest on a further run, with no atom moved. All the others leave it out.", "The hull is built from a list of measured and predicted phases of these elements, in the same method. Most of those were relaxed by a learned potential and then loosely by DFT, which in a few left the potential's cell as it was.", "In our tests the cohesive energies of 22 transition metals missed by 0.4 eV per atom on average, and a compound carries its elements' errors in proportion.", "The states at the Fermi level are averaged over about 0.1 eV.", "Our list of phases has no other structure of this formula, so none was compared."], "structure": {"cell": {"a": 6.475}, "sites": [["Mg", "4a", 0, 0, 0], ["Hf", "4b", 0.5, 0.5, 0.5], ["Pd", "4c", 0.25, 0.25, 0.25], ["Zn", "4d", 0.75, 0.75, 0.75]], "relaxed_in": "r²SCAN", "before_relaxation": {"source": "a calculated one from the Alexandria database", "space_group": "F-43m", "cell": {"a": 6.52}, "sites": [["Mg", "4a", 0, 0, 0], ["Hf", "4b", 0.5, 0.5, 0.5], ["Pd", "4c", 0.25, 0.25, 0.25], ["Zn", "4d", 0.75, 0.75, 0.75]]}}, "values": {"formation_energy_eV_per_atom": -0.457, "energy_above_hull_meV_per_atom": 31, "cohesive_energy_eV_per_atom": 3.87, "band_gap_eV": 0.0, "states_at_fermi_level_per_eV_per_atom": 0.48, "unenhanced_sommerfeld_coefficient_mJ_per_K2_per_mol_of_atoms": 1.13, "density_g_per_cm3": 9.16, "volume_Å3_per_atom": 16.97, "magnetic_order": "none", "formation_energy_with_spin_orbit_eV_per_atom": -0.456, "band_gap_with_spin_orbit_eV": 0.0, "states_at_fermi_level_with_spin_orbit_per_eV_per_atom": 0.49, "dimensions_of_bonding": 3, "is_polar": false, "nearest_neighbours_Å": {"Hf–Pd": 2.8, "Mg–Pd": 2.8, "Mg–Zn": 2.8}, "neighbours": {"Mg": "4 Pd at 2.80 Å, 4 Zn at 2.80 Å and 6 Hf at 3.24 Å", "Hf": "4 Pd at 2.80 Å, 4 Zn at 2.80 Å and 6 Mg at 3.24 Å", "Pd": "4 Mg at 2.80 Å, 4 Hf at 2.80 Å and 6 Zn at 3.24 Å", "Zn": "4 Mg at 2.80 Å, 4 Hf at 2.80 Å and 6 Pd at 3.24 Å"}, "lowest_mixture_of_other_formulas": [{"formula": "HfZn2", "space_group": "Fd-3m", "share_of_atoms": 0.375, "formation_energy_eV_per_atom": -0.288, "structure_is_from": "the Materials Project"}, {"formula": "MgHfPd", "space_group": "P4/nmm", "share_of_atoms": 0.25, "formation_energy_eV_per_atom": -0.537, "structure_is_from": "Alexandria"}, {"formula": "Mg2HfPd3", "space_group": "Cmmm", "share_of_atoms": 0.25, "formation_energy_eV_per_atom": -0.72, "structure_is_by_analogy": true}, {"formula": "Mg2Pd", "space_group": "Fd-3m", "share_of_atoms": 0.125, "formation_energy_eV_per_atom": -0.528, "structure_is_from": "the Materials Project"}], "energy_above_that_mixture_meV_per_atom": 31}, "notes_on_the_results": {"notes": ["The formation energy is relative to hcp Mg, hcp Hf, fcc Pd (ferromagnetic in r²SCAN, unlike the real metal; the moments lower that metal by about 10 meV per Pd atom) and hcp Zn.", "No lower state came from starting with parallel or opposed spins."]}, "run_times": {"relaxation_and_ground_state": ["The learned potential PET-MAD, first guess at the structure, which DFT may not use (4 atoms): 17 s on 4 vCPUs (Intel Xeon).", "r²SCAN single point, 7 runs: from 6 s (4 atoms, 8×8×8 k-mesh, light settings) to 21 s (8 atoms, 256 k-points, spin-polarised, light settings) on 4 vCPUs (AMD EPYC), summing to 76 s.", "r²SCAN relaxation, 2 runs (4 atoms, 4 steps): 9 s (8×8×8 k-mesh) and 20 s (15×15×15 k-mesh) on 4 vCPUs (AMD EPYC).", "r²SCAN single point with band energies (4 atoms, 9×9×9 k-mesh, bands at 108 k-points): 14 s on 4 vCPUs (AMD EPYC).", "r²SCAN single point with density of states (4 atoms, 2,000 k-points): 11 s on 4 vCPUs (AMD EPYC).", "r²SCAN+SOC single point with density of states (4 atoms, 2,000 k-points): 15 s on 16 vCPUs (AMD EPYC).", "Together these used 14 vCPU-minutes."]}}